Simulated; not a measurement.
{"material": "amorphous Si₃₈Se₄₁Te₂₁", "family": "infrared chalcogenide glasses", "design": {"base": "Se", "second": "Si", "second_percent": 38, "third": "Te", "third_percent": 21, "fourth": null, "fourth_percent": 0}, "nominal_atomic_percent": {"Se": 41.0, "Si": 38.0, "Te": 21.0}, "method": "A learned potential (a NEP) cooled 6 melts of about 100 atoms (starting temperature 1200 K) at 0.7 K/ps, under 0.3 GPa, and another, PET-MAD, annealed them. r²SCAN+rVV10 then relaxed each glass's atoms and volume at 0 K. The melts were cooled under a load, which was chosen to bring six trial glasses near their measured densities. So fast a quench leaves more disorder than a real glass has, and the composition may really crystallise or unmix. VASP then calculated the cells in r²SCAN+rVV10 at one k-point, without spin. A cell counts as relaxed if no force is over 0.15 eV/Å. A learned potential proposes how the ions follow a strain or a field, and directions in which it slides are pinned. That can leave one cell's modulus a fifth too high. The moduli are Voigt's averages, an upper bound. Neighbours are counted within 0.4 Å of the sum of their covalent radii but not across four-membered rings, and their means are over the atoms. The mean bond length averages each kind of bond's median. The formation energy is from the elements' crystals and molecules, whose runs had their own cutoff and k-meshes, with no correction. The electrons' responses are plain r²SCAN's. The spectrum is of independent electrons on a finer mesh, with the empty bands raised by HSE06's shift. Tauc's line is fitted where α is 100,000 to 400,000 per cm. The index is at 1550 nm, from that spectrum alone. The index leaves out the defects' absorption, below the Tauc gap or under 0.25 eV in r²SCAN. A nearly gapless cell's index can be a fifth from the others'.", "check_against_measurements": {"summary": "Against measurements on chalcogenide films and glasses, this method's mean error, and its root-mean-square error in a change, were: density 3% low and 4% (32 cases, and 1 with no value); Young's modulus 14% low and 20% (32 cases); index 7% high and 11% (18 cases); dielectric constant κ 4% high and 24% (8 cases, and 2 with no value); Tauc gap 22% low and 29% (27 cases). Over amorphous materials of all sorts, they were 1% high and 2% for 50 bond lengths, and 1% high and 13% for 53 coordination numbers. Between like materials the Tauc gap did no better than predicting no change. There were too few cases to judge dielectric constant κ. No formation energy or thermal conductivity was compared.", "properties": {"density": {"bar": "met", "least_change_taken_as_resolved": "10%"}, "Young's modulus": {"bar": "missed, with an error in a change of 20%, against a bar of 13% and 44% for predicting no change", "least_change_taken_as_resolved": "22%"}, "refractive index": {"bar": "missed, with an error in a change of 11%, against a bar of 3.5% and 22% for predicting no change", "least_change_taken_as_resolved": "13%"}, "mean bond length": {"bar": "missed, with an error in a change of 2.7% among films, against a bar of 2% and 22% for predicting no change", "least_change_taken_as_resolved": "4%"}, "mean coordination number": {"bar": "missed, with an error in a change of 13% (15% among films), against a bar of 10% and 69% for predicting no change", "least_change_taken_as_resolved": "17%"}}, "failed": {"Tauc gap, between like materials": "an error in a change of 29%, against a bar of 9% and 24% for predicting no change"}}, "remarks": ["Tauc's line is fitted to the cells' mean r²SCAN spectrum of independent electrons, raised by that much, where α is 100,000 to 400,000 cm⁻¹."], "density_g_per_cm3": {"mean": 3.624, "standard_error": 0.018, "cells": 6}, "youngs_modulus_gpa": {"mean": 17.11, "standard_error": 0.825, "cells": 6}, "refractive_index": {"mean": 2.383, "standard_error": 0.017, "cells": 4}, "static_dielectric_constant": {"mean": 7.077, "standard_error": 0.108, "cells": 4}, "tauc_gap_ev": {"mean": 1.993, "standard_error": 0.066, "cells": 4}, "mean_coordination": {"mean": 2.76, "standard_error": 0.0, "cells": 6}, "mean_bond_length_angstrom": {"mean": 2.373, "standard_error": 0.002, "cells": 6}, "formation_energy_ev_per_atom": {"mean": -0.224, "standard_error": 0.006, "cells": 6}, "reuss_lower_bound_on_youngs_modulus_gpa": 14.662, "neighbours": {"Se": {"Si": {"number": 2.008, "median_distance_angstrom": 2.295}}, "Si": {"Se": {"number": 2.167, "median_distance_angstrom": 2.295}, "Si": {"number": 0.781, "median_distance_angstrom": 2.356}, "Te": {"number": 1.018, "median_distance_angstrom": 2.524}}, "Te": {"Se": {"number": 0.032, "median_distance_angstrom": 2.579}, "Si": {"number": 1.841, "median_distance_angstrom": 2.524}, "Te": {"number": 0.143, "median_distance_angstrom": 2.785}}}, "spectrum": {"note": "Near and below the gap it includes the defect states that so fast a quench leaves.", "photon_energy_ev": [1.0, 1.5, 2.0, 2.5, 3.0, 3.5, 4.0, 4.5, 5.0], "epsilon_2": [0.0, 0.036, 0.34, 1.101, 2.361, 3.924, 5.326, 6.331, 7.343]}, "notes_on_the_results": {"remarks": ["HSE06's highest filled and lowest empty levels at Γ, which may be a defect's, lie 1.52, 1.45, 1.75, 1.68 eV apart in the cells. It puts the six levels on each side of the gap 0.51 eV further apart, on average, than r²SCAN does.", "The cells' own indices are 2.361, 2.373, 2.365, 2.432, and those cells' mean density is 3.612 g/cm³."]}, "run_times": ["melt and quench on a learned NEP in LAMMPS, and an anneal on PET-MAD-S 1.6, 6 runs (100 atoms): 1,104 to 1,210 s each on 4 vCPUs (AMD EPYC).", "r²SCAN+rVV10 relaxation in VASP, 6 runs (100 atoms): 585 to 929 s each on 16 vCPUs (AMD EPYC).", "r²SCAN response to a field in VASP, 4 runs (100 atoms): 1,838 to 2,712 s each on 16 vCPUs (AMD EPYC).", "r²SCAN+rVV10 force constants in VASP, 4 runs (100 atoms): 522 to 1,247 s each on 16 vCPUs (AMD EPYC, Intel Xeon).", "r²SCAN+rVV10 elastic constants in VASP, 6 runs (100 atoms): 1,050 to 1,502 s each on 16 vCPUs (AMD EPYC).", "HSE06 levels in VASP, 4 runs (100 atoms): 178 to 212 s each on 16 vCPUs (AMD EPYC).", "r²SCAN optical spectrum in VASP, 4 runs (100 atoms): 580 to 805 s each on 16 vCPUs (AMD EPYC)."]}